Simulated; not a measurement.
{"material": "amorphous B₁O₀.₉₁N₀.₃₉ on InAs", "family": "amorphous insulators on silicon, germanium and other cubic channels", "design": {"channel": "InAs", "host": "B", "guest": null, "share": 0.3, "nitrogen": 0.3}, "what": "one periodic stack of amorphous B₁O₀.₉₁N₀.₃₉ and InAs(001), with two interfaces", "formula": "In48As40B91N39O90", "method": "A stack is periodic, with two abrupt interfaces on InAs(001), and has no native oxide, interlayer, hydrogen or fixed charge. Both of the channel's faces end in In. The insulator has just enough extra anions to take the electrons of the faces' cut bonds. The insulator was melted and quenched between the faces by the learned potential PET-MAD, with every mass set to 25 u, under restraints that keep the channel whole, its back bonds free of anions, the anions apart and the film unpolarised. Then r²SCAN relaxed it for up to about eight steps at one k-point, with the channel's inner planes held, and lined up the two sides by the potentials at their atoms. The insulator's edges are medians over 6 cells of the glass alone, which PET-MAD quenched and r²SCAN relaxed. They are from PBE0 with 1/ε∞ of exact exchange, in one snapshot of PET-MAD's zero-point and 300 K vibrations. The channel's edges are HSE06's at r²SCAN's lattice, with the valence edge raised as spin–orbit coupling raises r²SCAN's. The code is our DFT code, but for the channel's lattice and spin–orbit shift and the glass's ε∞, which are VASP's.", "check_against_measurements": {"summary": "This method failed its check, against internal photoemission from one group on 12 channels and photoemission from seven groups on silicon. Between channels, a change in the insulator's conduction edge over the channel's valence edge was 0.68 eV off (root mean square), where 0.5 was allowed and predicting no change gives 0.70. A change of insulator was 0.69 eV off for electrons, against 0.64, and 0.87 for holes, against 0.92. Without silica, both were about twice as far off as predicting no change. Against internal photoemission, the conduction edges of insulators other than silica lay 0.5 eV too low on silicon, on average, and 0.5 eV too high on germanium. Barriers for holes were 0.7 eV too high on average, and Al₂O₃'s and HfO₂'s on silicon 0.9 to 2.3 eV too high. Nine of the alloy channels weren't compared, SiGe among them. The channel's gap, which the barrier for electrons subtracts, is unchecked, as are the density, the permittivity and the bonds.", "properties": {}}, "caveats": ["The potential feels no long-range field, and it sets where the ions near the interface end up, and so the interface's dipole. Melting eight pairs again in r²SCAN moved their mean barriers by up to 0.7 eV, and the standard errors leave that out.", "A stack has a gap if r²SCAN gives it over 0.3 eV at its one k-point. The others are averaged in, and the mean is unsound if they are the majority.", "By our own rule, a cell is partly crystallised if its cations' strongest Bragg peak is over half a perfect crystal's. Glassy ones have 0.15 to 0.4 of it, and some lie between.", "The hybrid's gaps of these glasses can miss those of real films by about 2 eV either way. Silica's is 9.9 eV against a measured 8.9 (Afanas'ev and Stesmans, 2000)."], "this_stack": {"electron_barrier_ev": null, "hole_barrier_ev": null, "r2scan_gap_at_one_k_point_ev": 0.002}, "mean_of_all_stacks": {"electron_barrier_ev": null, "hole_barrier_ev": null, "percent_with_a_gap": 10.0}, "partly_crystallised": false, "strongest_bragg_peak_of_the_cations": 0.114, "mean_atom_of_the_channel_faces": {"bonds_to_insulator_anions": 2.0, "bonds_to_insulator_cations": 0.062, "bonds_along_the_face": 0.125, "share_with_under_four_bonds": 0.125}, "largest_force_left_ev_angstrom": 0.24, "quench_ps": 14.1, "structure_from_learned_potential": {"lattice_angstrom": [[12.219, 0.0, 0.0], [0.0, 12.219, 0.0], [0.0, 0.0, 37.059]], "sites_fractional": [["In", 0.007, 0.9716, 0.3976], ["In", 0.258, 0.2621, 0.4115], ["In", 0.0251, 0.5372, 0.403], ["In", 0.2947, 0.7424, 0.419], ["In", 0.5042, 0.0253, 0.4073], ["In", 0.7139, 0.139, 0.418], ["In", 0.5134, 0.4687, 0.4015], ["In", 0.7652, 0.7633, 0.4076], ["As", 0.1254, 0.3775, 0.3705], ["As", 0.3621, 0.1291, 0.3685], ["As", 0.1419, 0.8402, 0.3685], ["As", 0.3948, 0.6226, 0.3708], ["As", 0.6483, 0.3395, 0.371], ["As", 0.8822, 0.1231, 0.3717], ["As", 0.6221, 0.8793, 0.3704], ["As", 0.8702, 0.6291, 0.3662], ["In", 0.0007, 0.2532, 0.3289], ["In", 0.2418, 0.9905, 0.3292], ["In", 0.9995, 0.7503, 0.3261], ["In", 0.2552, 0.5047, 0.33], ["In", 0.5012, 0.2515, 0.3285], ["In", 0.7523, 0.0026, 0.3288], ["In", 0.504, 0.7528, 0.3281], ["In", 0.7412, 0.4896, 0.3293], ["As", 0.125, 0.125, 0.2885], ["As", 0.375, 0.375, 0.2885], ["As", 0.125, 0.625, 0.2885], ["As", 0.375, 0.875, 0.2885], ["As", 0.625, 0.125, 0.2885], ["As", 0.875, 0.375, 0.2885], ["As", 0.625, 0.625, 0.2885], ["As", 0.875, 0.875, 0.2885], ["In", 0.0, 0.0, 0.2473], ["In", 0.25, 0.25, 0.2473], ["In", 0.0, 0.5, 0.2473], ["In", 0.25, 0.75, 0.2473], ["In", 0.5, 0.0, 0.2473], ["In", 0.75, 0.25, 0.2473], ["In", 0.5, 0.5, 0.2473], ["In", 0.75, 0.75, 0.2473], ["As", 0.125, 0.375, 0.2061], ["As", 0.375, 0.125, 0.2061], ["As", 0.125, 0.875, 0.2061], ["As", 0.375, 0.625, 0.2061], ["As", 0.625, 0.375, 0.2061], ["As", 0.875, 0.125, 0.2061], ["As", 0.625, 0.875, 0.2061], ["As", 0.875, 0.625, 0.2061], ["In", 0.0, 0.25, 0.1649], ["In", 0.25, 0.0, 0.1649], ["In", 0.0, 0.75, 0.1649], ["In", 0.25, 0.5, 0.1649], ["In", 0.5, 0.25, 0.1649], ["In", 0.75, 0.0, 0.1649], ["In", 0.5, 0.75, 0.1649], ["In", 0.75, 0.5, 0.1649], ["As", 0.125, 0.125, 0.1236], ["As", 0.375, 0.375, 0.1236], ["As", 0.125, 0.625, 0.1236], ["As", 0.375, 0.875, 0.1236], ["As", 0.625, 0.125, 0.1236], ["As", 0.875, 0.375, 0.1236], ["As", 0.625, 0.625, 0.1236], ["As", 0.875, 0.875, 0.1236], ["In", 0.0001, 0.005, 0.0815], ["In", 0.2451, 0.2523, 0.0842], ["In", 0.9915, 0.5055, 0.0837], ["In", 0.246, 0.7549, 0.084], ["In", 0.5061, 0.9914, 0.0835], ["In", 0.7654, 0.2428, 0.0826], ["In", 0.5033, 0.4979, 0.0858], ["In", 0.7435, 0.758, 0.0825], ["As", 0.1092, 0.369, 0.0447], ["As", 0.3728, 0.1182, 0.0443], ["As", 0.1336, 0.8848, 0.0406], ["As", 0.3806, 0.6271, 0.0476], ["As", 0.6458, 0.3899, 0.0468], ["As", 0.8933, 0.1352, 0.0361], ["As", 0.6199, 0.8716, 0.0361], ["As", 0.8676, 0.6329, 0.0412], ["In", 0.0284, 0.2526, 0.99], ["In", 0.2967, 0.9657, 0.0007], ["In", 0.9914, 0.7666, 0.0053], ["In", 0.2362, 0.5089, 0.0166], ["In", 0.5296, 0.2365, 0.0214], ["In", 0.7503, 0.0129, 0.0023], ["In", 0.4889, 0.7317, 0.9976], ["In", 0.7304, 0.529, 0.9983], ["O", 0.9519, 0.9229, 0.9248], ["O", 0.7844, 0.9967, 0.9478], ["O", 0.0945, 0.7785, 0.7055], ["B", 0.4541, 0.2779, 0.9444], ["O", 0.6607, 0.1045, 0.5192], ["B", 0.1715, 0.6958, 0.6971], ["O", 0.5528, 0.9964, 0.8424], ["N", 0.0047, 0.3908, 0.6232], ["N", 0.0511, 0.3422, 0.5327], ["B", 0.0891, 0.0199, 0.71], ["B", 0.1538, 0.3141, 0.5504], ["B", 0.1752, 0.7338, 0.8929], ["B", 0.3095, 0.8223, 0.9408], ["N", 0.2146, 0.8976, 0.4895], ["B", 0.6428, 0.055, 0.8542], ["O", 0.5174, 0.2309, 0.5192], ["O", 0.884, 0.5379, 0.6036], ["O", 0.0841, 0.102, 0.779], ["B", 0.6755, 0.7019, 0.487], ["O", 0.0593, 0.4971, 0.5708], ["N", 0.6153, 0.7583, 0.5163], ["B", 0.505, 0.724, 0.5243], ["B", 0.6668, 0.8282, 0.5429], ["B", 0.9122, 0.4139, 0.6952], ["B", 0.8327, 0.727, 0.8652], ["O", 0.7354, 0.9027, 0.625], ["N", 0.6378, 0.1177, 0.8865], ["N", 0.7655, 0.0181, 0.4663], ["B", 0.6482, 0.3992, 0.5438], ["B", 0.0669, 0.3384, 0.9155], ["O", 0.967, 0.5173, 0.5142], ["B", 0.369, 0.6213, 0.4861], ["B", 0.4845, 0.8522, 0.5719], ["B", 0.3723, 0.7676, 0.6781], ["B", 0.5362, 0.1248, 0.9054], ["O", 0.5622, 0.5937, 0.5638], ["O", 0.803, 0.6676, 0.6442], ["B", 0.2591, 0.7887, 0.4983], ["B", 0.8159, 0.5949, 0.6708], ["B", 0.3531, 0.2379, 0.725], ["O", 0.9607, 0.8069, 0.5398], ["O", 0.7319, 0.6983, 0.7919], ["B", 0.1604, 0.1364, 0.6254], ["B", 0.4307, 0.368, 0.7704], ["O", 0.8253, 0.1199, 0.6933], ["B", 0.8348, 0.6445, 0.6074], ["O", 0.376, 0.3821, 0.4275], ["B", 0.6302, 0.904, 0.7574], ["B", 0.0785, 0.5285, 0.9003], ["N", 0.1038, 0.1468, 0.8429], ["O", 0.5995, 0.9921, 0.7366], ["O", 0.5686, 0.8091, 0.635], ["B", 0.4857, 0.7931, 0.7326], ["B", 0.1626, 0.7979, 0.5547], ["B", 0.0225, 0.4568, 0.539], ["B", 0.6815, 0.5041, 0.4705], ["B", 0.9844, 0.7569, 0.5731], ["O", 0.1457, 0.0762, 0.5944], ["O", 0.703, 0.5931, 0.4923], ["O", 0.0982, 0.2312, 0.9065], ["O", 0.1938, 0.057, 0.7041], ["O", 0.1773, 0.1702, 0.9765], ["N", 0.6028, 0.8637, 0.5742], ["B", 0.2459, 0.3, 0.7747], ["O", 0.7723, 0.8655, 0.538], ["B", 0.3321, 0.8655, 0.6177], ["B", 0.6709, 0.5719, 0.5726], ["N", 0.702, 0.3013, 0.5285], ["B", 0.6409, 0.8582, 0.6114], ["O", 0.9085, 0.729, 0.5962], ["O", 0.265, 0.4591, 0.9641], ["B", 0.8423, 0.9296, 0.4606], ["B", 0.1178, 0.8403, 0.7352], ["O", 0.5999, 0.1753, 0.7204], ["B", 0.8521, 0.2256, 0.6832], ["B", 0.947, 0.6567, 0.9218], ["O", 0.6747, 0.8589, 0.6848], ["B", 0.5212, 0.4888, 0.9648], ["O", 0.9064, 0.2385, 0.6514], ["B", 0.3604, 0.013, 0.919], ["O", 0.0879, 0.8169, 0.8949], ["O", 0.732, 0.6509, 0.5857], ["O", 0.7643, 0.4694, 0.7383], ["O", 0.214, 0.2195, 0.4628], ["N", 0.3257, 0.7267, 0.475], ["B", 0.3147, 0.8628, 0.8757], ["B", 0.0011, 0.281, 0.6374], ["B", 0.7399, 0.1809, 0.897], ["B", 0.8112, 0.1599, 0.8397], ["B", 0.7171, 0.0561, 0.495], ["O", 0.2545, 0.2511, 0.7415], ["B", 0.9373, 0.4569, 0.9459], ["B", 0.756, 0.2112, 0.7855], ["B", 0.5727, 0.5005, 0.8131], ["O", 0.1682, 0.3447, 0.5852], ["N", 0.1689, 0.9184, 0.5542], ["O", 0.7021, 0.9203, 0.7854], ["O", 0.9503, 0.54, 0.4515], ["B", 0.8745, 0.9358, 0.9522], ["B", 0.5773, 0.818, 0.6715], ["N", 0.3664, 0.8307, 0.9744], ["O", 0.1266, 0.5075, 0.4796], ["B", 0.0838, 0.5024, 0.6997], ["O", 0.7078, 0.4667, 0.5644], ["B", 0.6259, 0.2145, 0.5232], ["O", 0.1741, 0.6052, 0.4266], ["N", 0.4496, 0.2977, 0.7382], ["O", 0.2311, 0.9134, 0.6161], ["N", 0.536, 0.2025, 0.9358], ["O", 0.2266, 0.5586, 0.8201], ["O", 0.3963, 0.7854, 0.7539], ["O", 0.6507, 0.1674, 0.9884], ["B", 0.2948, 0.7726, 0.7389], ["O", 0.2552, 0.7737, 0.8675], ["B", 0.5111, 0.5412, 0.5354], ["B", 0.9456, 0.8667, 0.8234], ["B", 0.6403, 0.0934, 0.7389], ["B", 0.0806, 0.4135, 0.5951], ["N", 0.3358, 0.2683, 0.9474], ["N", 0.986, 0.547, 0.9241], ["B", 0.1872, 0.5853, 0.8489], ["N", 0.2344, 0.7297, 0.9321], ["B", 0.8731, 0.8488, 0.523], ["B", 0.6469, 0.1989, 0.9528], ["O", 0.9919, 0.7389, 0.9438], ["O", 0.5813, 0.808, 0.7528], ["B", 0.0132, 0.8328, 0.9202], ["N", 0.4576, 0.6175, 0.5118], ["B", 0.6229, 0.3657, 0.7999], ["B", 0.9175, 0.4749, 0.6308], ["B", 0.4588, 0.9876, 0.8622], ["O", 0.2183, 0.74, 0.5294], ["B", 0.1828, 0.9721, 0.5885], ["O", 0.8908, 0.8909, 0.9863], ["O", 0.6265, 0.3624, 0.7138], ["O", 0.3512, 0.7854, 0.6424], ["N", 0.3172, 0.9049, 0.9128], ["N", 0.5208, 0.4163, 0.7904], ["B", 0.0513, 0.9943, 0.7762], ["O", 0.8509, 0.9356, 0.6754], ["B", 0.0119, 0.5234, 0.4805], ["O", 0.2248, 0.2644, 0.5267], ["N", 0.2863, 0.7354, 0.702], ["B", 0.637, 0.6471, 0.7781], ["N", 0.8298, 0.3215, 0.7041], ["B", 0.7277, 0.0219, 0.7958], ["O", 0.0055, 0.0491, 0.6874], ["B", 0.3676, 0.422, 0.4625], ["O", 0.3281, 0.3712, 0.7849], ["B", 0.1163, 0.1714, 0.8061], ["O", 0.8445, 0.2111, 0.8061], ["B", 0.7384, 0.3764, 0.7187], ["N", 0.3199, 0.5282, 0.468], ["O", 0.7489, 0.412, 0.4754], ["O", 0.5994, 0.5074, 0.4469], ["O", 0.7369, 0.2168, 0.9332], ["N", 0.9968, 0.9326, 0.8038], ["B", 0.1913, 0.6792, 0.9606], ["O", 0.0879, 0.2131, 0.6352], ["N", 0.4827, 0.7909, 0.6938], ["O", 0.4041, 0.3539, 0.4888], ["O", 0.4124, 0.9018, 0.5947], ["O", 0.8566, 0.2572, 0.4887], ["B", 0.7197, 0.5678, 0.7283], ["O", 0.8411, 0.4706, 0.9629], ["O", 0.9893, 0.139, 0.4639], ["N", 0.1428, 0.5882, 0.6928], ["N", 0.5733, 0.5792, 0.9743], ["O", 0.1012, 0.0508, 0.5083], ["N", 0.5367, 0.4246, 0.5325], ["O", 0.3185, 0.0691, 0.9493], ["O", 0.7631, 0.6286, 0.7023], ["O", 0.6257, 0.6027, 0.7454], ["O", 0.731, 0.6883, 0.8574], ["B", 0.2688, 0.1743, 0.9572], ["O", 0.2869, 0.918, 0.4272], ["N", 0.069, 0.9465, 0.7408], ["B", 0.8943, 0.0327, 0.6852], ["B", 0.5589, 0.2808, 0.7238], ["O", 0.7032, 0.7593, 0.4577], ["O", 0.1664, 0.2705, 0.7978], ["N", 0.5836, 0.6163, 0.8127], ["N", 0.4438, 0.0553, 0.8949], ["O", 0.3546, 0.1678, 0.6963], ["N", 0.1383, 0.6156, 0.8816], ["O", 0.8704, 0.8983, 0.4259], ["B", 0.6862, 0.6692, 0.8246], ["O", 0.8967, 0.8813, 0.4881], ["B", 0.3381, 0.3844, 0.9568], ["O", 0.7279, 0.1062, 0.7667], ["B", 0.0731, 0.0702, 0.4734], ["O", 0.3833, 0.913, 0.8513], ["B", 0.2156, 0.9406, 0.4534], ["O", 0.2513, 0.1206, 0.6461], ["B", 0.2624, 0.1168, 0.6825], ["B", 0.1711, 0.2566, 0.4936], ["B", 0.9644, 0.2328, 0.484], ["O", 0.1464, 0.6416, 0.9888], ["O", 0.2042, 0.8067, 0.7574], ["B", 0.7545, 0.8969, 0.6616], ["O", 0.8745, 0.6937, 0.8971], ["N", 0.7379, 0.0632, 0.8311], ["N", 0.4629, 0.3961, 0.9569], ["O", 0.0959, 0.7467, 0.5789], ["B", 0.7743, 0.3289, 0.4979], ["O", 0.6713, 0.2801, 0.7824], ["O", 0.8898, 0.7976, 0.8435], ["B", 0.1617, 0.9585, 0.518], ["N", 0.8728, 0.4917, 0.6667], ["O", 0.4397, 0.7902, 0.5449], ["N", 0.8252, 0.2013, 0.8735], ["B", 0.2043, 0.5495, 0.4572], ["O", 0.6599, 0.433, 0.827], ["N", 0.9999, 0.356, 0.9461], ["O", 0.1218, 0.0114, 0.4452], ["B", 0.0984, 0.1892, 0.8742], ["N", 0.0192, 0.4172, 0.7075], ["B", 0.4817, 0.3387, 0.5136], ["N", 0.0555, 0.2921, 0.498], ["O", 0.1061, 0.421, 0.8938]]}, "structure_after_r2scan": {"lattice_angstrom": [[12.219, 0.0, 0.0], [0.0, 12.219, 0.0], [0.0, 0.0, 37.059]], "sites_fractional": [["In", 0.002, 0.9805, 0.3987], ["In", 0.2555, 0.2682, 0.4108], ["In", 0.0189, 0.5381, 0.4022], ["In", 0.2845, 0.7417, 0.4194], ["In", 0.4689, 0.0132, 0.421], ["In", 0.6975, 0.117, 0.4227], ["In", 0.5113, 0.4748, 0.3997], ["In", 0.7619, 0.766, 0.4078], ["As", 0.1203, 0.3786, 0.3695], ["As", 0.3646, 0.1311, 0.3704], ["As", 0.1397, 0.8471, 0.3702], ["As", 0.3905, 0.6283, 0.3698], ["As", 0.647, 0.3393, 0.3721], ["As", 0.8722, 0.1283, 0.3733], ["As", 0.615, 0.8859, 0.3733], ["As", 0.8661, 0.6319, 0.365], ["In", 0.996, 0.2476, 0.3298], ["In", 0.2454, 0.9951, 0.3308], ["In", 0.0006, 0.7518, 0.3271], ["In", 0.2546, 0.5045, 0.3304], ["In", 0.5016, 0.2508, 0.3299], ["In", 0.7493, 0.001, 0.3306], ["In", 0.5085, 0.7569, 0.329], ["In", 0.7374, 0.4874, 0.3301], ["As", 0.125, 0.125, 0.2885], ["As", 0.375, 0.375, 0.2885], ["As", 0.125, 0.625, 0.2885], ["As", 0.375, 0.875, 0.2885], ["As", 0.625, 0.125, 0.2885], ["As", 0.875, 0.375, 0.2885], ["As", 0.625, 0.625, 0.2885], ["As", 0.875, 0.875, 0.2885], ["In", 0.0, 0.0, 0.2473], ["In", 0.25, 0.25, 0.2473], ["In", 0.0, 0.5, 0.2473], ["In", 0.25, 0.75, 0.2473], ["In", 0.5, 0.0, 0.2473], ["In", 0.75, 0.25, 0.2473], ["In", 0.5, 0.5, 0.2473], ["In", 0.75, 0.75, 0.2473], ["As", 0.125, 0.375, 0.2061], ["As", 0.375, 0.125, 0.2061], ["As", 0.125, 0.875, 0.2061], ["As", 0.375, 0.625, 0.2061], ["As", 0.625, 0.375, 0.2061], ["As", 0.875, 0.125, 0.2061], ["As", 0.625, 0.875, 0.2061], ["As", 0.875, 0.625, 0.2061], ["In", 0.0, 0.25, 0.1649], ["In", 0.25, 0.0, 0.1649], ["In", 0.0, 0.75, 0.1649], ["In", 0.25, 0.5, 0.1649], ["In", 0.5, 0.25, 0.1649], ["In", 0.75, 0.0, 0.1649], ["In", 0.5, 0.75, 0.1649], ["In", 0.75, 0.5, 0.1649], ["As", 0.125, 0.125, 0.1236], ["As", 0.375, 0.375, 0.1236], ["As", 0.125, 0.625, 0.1236], ["As", 0.375, 0.875, 0.1236], ["As", 0.625, 0.125, 0.1236], ["As", 0.875, 0.375, 0.1236], ["As", 0.625, 0.625, 0.1236], ["As", 0.875, 0.875, 0.1236], ["In", 0.9995, 0.004, 0.0811], ["In", 0.2449, 0.2521, 0.0838], ["In", 0.9914, 0.5045, 0.0832], ["In", 0.2463, 0.7543, 0.0835], ["In", 0.5042, 0.9936, 0.0827], ["In", 0.7642, 0.2421, 0.0825], ["In", 0.503, 0.4979, 0.0857], ["In", 0.7422, 0.7582, 0.0822], ["As", 0.1037, 0.3625, 0.0442], ["As", 0.3711, 0.1195, 0.0433], ["As", 0.13, 0.8808, 0.0402], ["As", 0.3765, 0.622, 0.0473], ["As", 0.6443, 0.3882, 0.047], ["As", 0.8893, 0.1322, 0.036], ["As", 0.6147, 0.868, 0.0359], ["As", 0.8632, 0.6299, 0.0411], ["In", 0.0257, 0.2425, 0.9889], ["In", 0.2898, 0.9668, 0.0003], ["In", 0.9863, 0.7629, 0.0048], ["In", 0.2303, 0.5039, 0.0166], ["In", 0.5217, 0.2446, 0.0188], ["In", 0.7452, 0.0096, 0.0024], ["In", 0.4815, 0.7276, 0.9969], ["In", 0.7282, 0.5222, 0.9978], ["O", 0.9388, 0.9096, 0.9234], ["O", 0.7705, 0.9782, 0.9482], ["O", 0.0927, 0.7667, 0.7033], ["B", 0.4507, 0.2648, 0.9447], ["O", 0.67, 0.114, 0.5199], ["B", 0.1726, 0.6913, 0.6931], ["O", 0.5553, 0.9781, 0.844], ["N", 0.9904, 0.3987, 0.6251], ["N", 0.034, 0.3497, 0.5307], ["B", 0.0817, 0.0068, 0.7115], ["B", 0.137, 0.3272, 0.549], ["B", 0.1694, 0.7229, 0.8932], ["B", 0.3012, 0.816, 0.9414], ["N", 0.2112, 0.9084, 0.4898], ["B", 0.6447, 0.0386, 0.8555], ["O", 0.5239, 0.2385, 0.5167], ["O", 0.864, 0.5391, 0.6054], ["O", 0.0649, 0.078, 0.781], ["B", 0.6704, 0.7142, 0.4863], ["O", 0.031, 0.5025, 0.5701], ["N", 0.6067, 0.7685, 0.5149], ["B", 0.4971, 0.7309, 0.5231], ["B", 0.6569, 0.8404, 0.5412], ["B", 0.8864, 0.4203, 0.6969], ["B", 0.8193, 0.7044, 0.8669], ["O", 0.7288, 0.9104, 0.6227], ["N", 0.6373, 0.1046, 0.8873], ["N", 0.7717, 0.0161, 0.4691], ["B", 0.6524, 0.4119, 0.5384], ["B", 0.0598, 0.3261, 0.9144], ["O", 0.9498, 0.5234, 0.5119], ["B", 0.3581, 0.6249, 0.4867], ["B", 0.4759, 0.8605, 0.5704], ["B", 0.3699, 0.7693, 0.6759], ["B", 0.5352, 0.1128, 0.9053], ["O", 0.562, 0.601, 0.5612], ["O", 0.7751, 0.6674, 0.6442], ["B", 0.2491, 0.7969, 0.499], ["B", 0.7761, 0.5914, 0.6699], ["B", 0.3511, 0.2062, 0.7316], ["O", 0.9375, 0.7903, 0.543], ["O", 0.7056, 0.6775, 0.7956], ["B", 0.1527, 0.144, 0.6285], ["B", 0.4254, 0.3325, 0.778], ["O", 0.8206, 0.1205, 0.6954], ["B", 0.8221, 0.6497, 0.6085], ["O", 0.3691, 0.3942, 0.4249], ["B", 0.63, 0.8916, 0.7576], ["B", 0.0766, 0.5172, 0.9004], ["N", 0.073, 0.1087, 0.8464], ["O", 0.5984, 0.9834, 0.7387], ["O", 0.5619, 0.8164, 0.6327], ["B", 0.4854, 0.7877, 0.7303], ["B", 0.1499, 0.8117, 0.5552], ["B", 0.0022, 0.4623, 0.5374], ["B", 0.6807, 0.5226, 0.4653], ["B", 0.9742, 0.7566, 0.577], ["O", 0.1341, 0.0879, 0.5966], ["O", 0.697, 0.6047, 0.4902], ["O", 0.0856, 0.2175, 0.906], ["O", 0.1887, 0.037, 0.7058], ["O", 0.1762, 0.161, 0.9765], ["N", 0.5938, 0.8745, 0.5724], ["B", 0.2436, 0.2574, 0.7834], ["O", 0.7623, 0.8808, 0.5356], ["B", 0.3242, 0.8754, 0.6164], ["B", 0.6722, 0.5832, 0.5683], ["N", 0.7065, 0.3148, 0.5227], ["B", 0.6333, 0.8673, 0.6093], ["O", 0.9102, 0.7262, 0.6038], ["O", 0.2656, 0.4501, 0.9653], ["B", 0.8454, 0.926, 0.4625], ["B", 0.1134, 0.8264, 0.7337], ["O", 0.6065, 0.1665, 0.7231], ["B", 0.8477, 0.227, 0.687], ["B", 0.9413, 0.6447, 0.9228], ["O", 0.6708, 0.8621, 0.6826], ["B", 0.5182, 0.4763, 0.9671], ["O", 0.9092, 0.2427, 0.6568], ["B", 0.3588, 0.0031, 0.9187], ["O", 0.0784, 0.803, 0.8947], ["O", 0.7318, 0.6635, 0.5824], ["O", 0.7485, 0.4726, 0.7383], ["O", 0.2092, 0.2313, 0.4624], ["N", 0.3115, 0.7299, 0.4755], ["B", 0.3115, 0.8514, 0.8763], ["B", 0.9977, 0.2903, 0.6406], ["B", 0.7404, 0.1649, 0.8984], ["B", 0.8144, 0.1409, 0.842], ["B", 0.7273, 0.0544, 0.4988], ["O", 0.2547, 0.2087, 0.7503], ["B", 0.9378, 0.4487, 0.9466], ["B", 0.7594, 0.1951, 0.7881], ["B", 0.5618, 0.471, 0.8196], ["O", 0.1485, 0.3574, 0.584], ["N", 0.1546, 0.9322, 0.5539], ["O", 0.7023, 0.9047, 0.7859], ["O", 0.9415, 0.5563, 0.4497], ["B", 0.8664, 0.926, 0.9519], ["B", 0.5731, 0.8213, 0.6692], ["N", 0.3543, 0.8249, 0.9762], ["O", 0.1144, 0.5184, 0.4795], ["B", 0.0721, 0.5128, 0.6963], ["O", 0.7133, 0.4814, 0.5581], ["B", 0.6333, 0.2242, 0.5202], ["O", 0.1702, 0.6018, 0.4246], ["N", 0.4454, 0.2683, 0.745], ["O", 0.2235, 0.9239, 0.6149], ["N", 0.5333, 0.1917, 0.9357], ["O", 0.2468, 0.5395, 0.8254], ["O", 0.3951, 0.7789, 0.7517], ["O", 0.6436, 0.1626, 0.9896], ["B", 0.2937, 0.7649, 0.7366], ["O", 0.2499, 0.7637, 0.8684], ["B", 0.51, 0.548, 0.533], ["B", 0.9288, 0.8376, 0.8226], ["B", 0.6433, 0.0822, 0.7412], ["B", 0.0594, 0.422, 0.5947], ["N", 0.3319, 0.2599, 0.9461], ["N", 0.9868, 0.5375, 0.9251], ["B", 0.1973, 0.5694, 0.8519], ["N", 0.2268, 0.7239, 0.9329], ["B", 0.8639, 0.8465, 0.524], ["B", 0.6431, 0.1891, 0.9533], ["O", 0.9838, 0.7298, 0.9447], ["O", 0.582, 0.7974, 0.7501], ["B", 0.0028, 0.8207, 0.9195], ["N", 0.4509, 0.6239, 0.5105], ["B", 0.6217, 0.3428, 0.8053], ["B", 0.8994, 0.4775, 0.6324], ["B", 0.4603, 0.9719, 0.8632], ["O", 0.2045, 0.7517, 0.5299], ["B", 0.1711, 0.9846, 0.5888], ["O", 0.894, 0.8944, 0.9869], ["O", 0.612, 0.3546, 0.7194], ["O", 0.3432, 0.7959, 0.6412], ["N", 0.3132, 0.896, 0.9132], ["N", 0.5146, 0.3852, 0.7972], ["B", 0.0341, 0.9694, 0.7762], ["O", 0.8461, 0.9406, 0.6728], ["B", 0.9998, 0.5347, 0.4793], ["O", 0.2137, 0.284, 0.5257], ["N", 0.2858, 0.7283, 0.6996], ["B", 0.6125, 0.6202, 0.7833], ["N", 0.8179, 0.322, 0.7076], ["B", 0.7301, 0.0044, 0.7974], ["O", 0.0001, 0.0485, 0.6904], ["B", 0.363, 0.4282, 0.461], ["O", 0.3256, 0.3271, 0.7946], ["B", 0.097, 0.1377, 0.8104], ["O", 0.847, 0.1951, 0.809], ["B", 0.7236, 0.3733, 0.7223], ["N", 0.3092, 0.5298, 0.469], ["O", 0.7404, 0.4257, 0.4688], ["O", 0.6077, 0.5409, 0.4388], ["O", 0.7356, 0.2019, 0.9349], ["N", 0.9787, 0.9046, 0.8024], ["B", 0.185, 0.6744, 0.9617], ["O", 0.0899, 0.2298, 0.638], ["N", 0.4797, 0.7912, 0.6916], ["O", 0.4097, 0.3579, 0.4847], ["O", 0.4037, 0.9108, 0.593], ["O", 0.8505, 0.2691, 0.4785], ["B", 0.6825, 0.559, 0.7284], ["O", 0.8439, 0.4629, 0.9651], ["O", 0.9906, 0.1481, 0.4596], ["N", 0.1437, 0.5834, 0.6842], ["N", 0.5668, 0.5691, 0.9755], ["O", 0.0986, 0.065, 0.5063], ["N", 0.5392, 0.4332, 0.5287], ["O", 0.3157, 0.0613, 0.9487], ["O", 0.7027, 0.6138, 0.6979], ["O", 0.5941, 0.5843, 0.7499], ["O", 0.7165, 0.6638, 0.8612], ["B", 0.2658, 0.1662, 0.9559], ["O", 0.2968, 0.9273, 0.4294], ["N", 0.0572, 0.9279, 0.7404], ["B", 0.8893, 0.0339, 0.6861], ["B", 0.5539, 0.2647, 0.7288], ["O", 0.7044, 0.7756, 0.4584], ["O", 0.1595, 0.2325, 0.8054], ["N", 0.5662, 0.5871, 0.8186], ["N", 0.4438, 0.0418, 0.8953], ["O", 0.3505, 0.1479, 0.7002], ["N", 0.1386, 0.6031, 0.8827], ["O", 0.8733, 0.8985, 0.4271], ["B", 0.6674, 0.6451, 0.829], ["O", 0.8994, 0.875, 0.4896], ["B", 0.3354, 0.3723, 0.9587], ["O", 0.7314, 0.0919, 0.7688], ["B", 0.0764, 0.0839, 0.4709], ["O", 0.3836, 0.8979, 0.8524], ["B", 0.2191, 0.9519, 0.4542], ["O", 0.2402, 0.1191, 0.6498], ["B", 0.2557, 0.1025, 0.6856], ["B", 0.1616, 0.2716, 0.4926], ["B", 0.9586, 0.242, 0.4787], ["O", 0.1413, 0.6373, 0.9903], ["O", 0.2017, 0.795, 0.7553], ["B", 0.7491, 0.9023, 0.6593], ["O", 0.8641, 0.6775, 0.8994], ["N", 0.7401, 0.0454, 0.8329], ["N", 0.4625, 0.3782, 0.9628], ["O", 0.0865, 0.7617, 0.5805], ["B", 0.7717, 0.3424, 0.4908], ["O", 0.6765, 0.2664, 0.7855], ["O", 0.8749, 0.7697, 0.8436], ["B", 0.1543, 0.9712, 0.5176], ["N", 0.8457, 0.4925, 0.6677], ["O", 0.4313, 0.7972, 0.5435], ["N", 0.8276, 0.1819, 0.876], ["B", 0.1954, 0.5522, 0.4571], ["O", 0.6546, 0.4092, 0.8333], ["N", 0.9977, 0.3464, 0.9461], ["O", 0.1289, 0.0232, 0.4437], ["B", 0.0755, 0.1661, 0.8751], ["N", 0.9934, 0.4447, 0.7067], ["B", 0.4862, 0.3453, 0.5104], ["N", 0.0452, 0.3013, 0.4955], ["O", 0.0999, 0.4083, 0.893]]}, "definitions": "The barrier for holes is the channel's valence edge less the insulator's, and that for electrons is the insulator's conduction edge less the channel's. By our own rule, the glass's valence edge passes over one filled level for every 20 anions, which in oxides usually puts it 0.2 to 0.7 eV under the highest, and with nitrogen can put it further. Its conduction edge passes over up to as many empty levels that are spread over fewer than ten atoms.", "notes_on_the_results": {"why_null": "Most of this design's stacks have no gap, so charge can cross their interfaces and pin the line-up. The mean barriers are left null, as are those of each stack with no gap."}, "run_times": ["r²SCAN and HSE06 on the channel's crystal in our DFT code (8 atoms): 52 s on 16 vCPUs (AMD EPYC).", "melt, quench and vibrations of the glass with PET-MAD, 6 runs (136 atoms): 3,403 to 3,578 s each on 4 vCPUs (AMD EPYC).", "r²SCAN relaxation of the glass in our DFT code, 6 runs (136 atoms): 225 to 454 s each on 16 vCPUs (AMD EPYC).", "levels of the glass in our DFT code, once with HSE06 and twice with dielectric-dependent PBE0, 6 runs (136 atoms): 219 to 426 s each on 16 vCPUs (AMD EPYC, Intel Xeon).", "melt and quench of the insulator on the channel with PET-MAD, 10 runs (308 atoms): 629 to 2,347 s each on 16 vCPUs (AMD EPYC, Intel Xeon).", "r²SCAN relaxation of the stack in our DFT code, 10 runs (308 atoms): 593 to 1,280 s each on 16 vCPUs (Intel Xeon)."]}